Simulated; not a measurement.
{"formula": "CuInO2", "space_group": "R-3m", "property": "point defect", "of": {"defect": "Cl on O's site"}, "method": {"name": "r²SCAN supercell at one k-point, searched from several starting structures in PBEsol, relaxed in VASP, given its energies by single points in our DFT code, corrected for its size, and set against HSE06's band edges", "program": "VASP 6.6.1 for the supercells' structures, with our DFT code for their energies, our DFT code for the band edges and the permittivity, and pydefect 0.10.1 for the correction", "known_error": "Twenty donors' levels were 0.15 eV from measured ones on average, but the seven deeper than 0.1 eV were 0.4 off and the worst 1.4; formation energies were 0.5 eV off for Schottky and Frenkel pairs, nearly all in halides, and a like calculation of neutral oxygen vacancies was 0.8 eV off. All those tests but the oxygen vacancies' had VASP's energies for the supercells, and not our DFT code's. The cells weren't relaxed again in our DFT code, which would usually change the energies only slightly."}, "notes": ["Charges from +1 to −1 were calculated, in a supercell of 64 atoms whose images lie 9.6 Å apart. There, at one mean-value k-point, away from Γ, VASP relaxed nine defect structures with PBEsol, and then, with r²SCAN, the best at each charge that the defect held. A relaxation stops, often at its first step in the second functional, once it is predicted to gain under 4 meV more in the first or 8 meV in the second, and that gain is counted. One that runs out of steps may have up to 50 meV left. The size correction (after Kumagai and Oba) uses a static permittivity of 6.7 to 9.0 by axis.", "Cl₂ and O₂ are taken as no richer than at 1000 K and 1 bar, and all else is at 0 K.", "Only the nearest neighbours are listed, so longer bonds may be left out.", "The remaining notes are on the crystal's structure and ground state.", "r²SCAN binds monovalent Cu in oxides too weakly against divalent Cu and the metal, by about 0.1 eV for each Cu atom in our test against measurement. So it makes Cu₂O unstable against CuO and Cu, though the real one is stable.", "r²SCAN puts Cu's and Ag's filled d levels too high, so such a compound's gap is typically 0.8 to 1.5 eV too narrow, and can close."], "values": {"host_band_gap_eV": 1.69, "stable_charges": [1, 0], "transition_levels": [{"charges": "+1/0", "above_valence_band_eV": 1.59, "below_conduction_band_eV": 0.1, "kind": "shallow donor"}], "formation_energy_with_fermi_level_at_valence_band_top_eV": {"+1": 1.37, "0": 2.95, "-1": 5.06}, "formation_energy_with_fermi_level_in_mid_gap_eV": 2.21, "growth_for_these_energies": {"favours_the_defect": "most", "chemical_potentials_from_elements_at_0_K_eV": {"Cl": -1.2, "O": -1.54}, "in_equilibrium_with": ["the phases into which the crystal would decompose, in its place", "Cl₂ gas at 1000 K and 1 bar", "elemental Cu", "solid In₂O₃ from the Materials Project"]}}, "structure": {"cell": {"a": 3.307, "c": 17.318}, "sites": [["Cu", "3a", 0, 0, 0], ["In", "3b", 0, 0, 0.5], ["O", "6c", 0, 0, 0.1056]], "relaxed_in": "r²SCAN", "starting_structure": "a measured one from the Crystallography Open Database"}, "ground_state": {"method": "r²SCAN", "program": "our DFT code", "energy_above_hull_meV_per_atom": 21, "magnetic_order": "none"}, "notes_on_the_results": {"notes": ["Aligned by the mean electrostatic potential, HSE06's valence-band top lies 0.78 eV below r²SCAN's, and its conduction-band bottom 0.20 eV above r²SCAN's, whose gap is 0.70 eV with the supercell's settings. Unless it is said below, a deep level stays put while those edges move, so its depth changes by that edge's shift.", "The formation energies and levels are from single points in our DFT code with r²SCAN, at the same k-point, on the structures that VASP relaxed: the perfect cell's and the defect's at charges of +1 and −1. The elements' energies are our DFT code's too, as the chemical potentials are. The structures, the spins, the orbitals that decide which states count and the band masses are VASP's. So are r²SCAN's own gap and band edges above.", "The level (+1/0) is shallow: no deeper state of its electron was found by a search that began in PBEsol, and a hydrogen-like model with a calculated band mass of 0.5 free-electron masses binds it by roughly 0.1 eV. No negative state was found to be stable in the gap (though the crossing (+1/−1) lies only 0.16 eV inside the conduction band).", "At a charge of +1, it has 1 Cu at 1.98 Å, where O had 1 Cu at 1.83 Å and 3 In at 2.18 Å (of which 3 In are now 2.56 Å away).", "At a charge of −1 it or the atoms near it can rearrange, but the best such structure that was found misses being stable by 0.42 eV where it comes nearest: it has 3 Cu at 2.25 to 2.58 Å, 1 In at 2.54 Å and 1 O at 2.73 Å, where O had 1 Cu at 1.83 Å and 3 In at 2.18 Å (of which 2 In are now 3.68 Å away), and lies 2.0 Å off the site, and one Cu atom has moved 0.9 Å off its site.", "These energies put the crystal 21 meV per atom above its competing phases of other formulas, which is within the functional's error, so it is taken as level with them, which narrows the chemical potentials' range or fixes them.", "At a charge of −1 the extra electrons spread widely from each of the search's usual starting structures that settled in PBEsol, whose conduction band lies too low. So four distorted starting structures were relaxed again at a k-point where that band lies 0.73 eV higher. The lowest structure that kept those electrons localised was relaxed in r²SCAN at the usual k-point, and kept them there too."]}, "run_times": {"this_property": ["Our DFT code, r²SCAN single point, 4 runs: from 5 s (4 atoms, 196 k-points) to 28 s (64 atoms, 1 k-point) on 4 vCPUs, summing to 69 s.", "Our DFT code, HSE06 single point with band energies (4 atoms, 256 k-points, bands at 2 k-points): 20 s on 16 vCPUs (AMD EPYC).", "Our DFT code, r²SCAN single point with band energies (4 atoms, 432 k-points, bands at 4 k-points): 5 s on 4 vCPUs (AMD EPYC).", "Our DFT code, r²SCAN DFPT Γ-point phonons, permittivity and Born charges with their ground state (4 atoms, 500 k-points, further k-points of its own for the field's response): 23 s on 16 vCPUs (AMD EPYC).", "pydefect, finite-size charge corrections, 9 runs: 2 s each on 4 vCPUs (AMD EPYC), summing to 18 s.", "Its runs, timed or not, include those on the perfect crystal, and any on an element, but not those behind its hull of competing phases."]}}